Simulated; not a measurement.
{"material": "P4/mmm CoPt(100) on I4₁md NbP(103)", "family": "joints between two conductors", "design": {"substrate": "NbP", "film": "CoPt", "fit": 1}, "method": "One abrupt interface between two stoichiometric slabs in vacuum, at 0 K, with the film strained to the substrate. Indices are on the axes of each space group's standard setting. Each crystal was relaxed beforehand in r²SCAN+rVV10 in VASP. The learned potential PET-MAD ranked its faces and endings, and with D3 chose the arrangement, and but for magnetic metals and some other magnets set the film's thinning and inner displacements and each slab's far face, which DFT holds as they are. r²SCAN+rVV10 in our DFT code (PAW, 480 eV, dipole correction) relaxed up to 6 Å on each side of the interface, and the same atoms of each slab alone, for up to three pairs of endings. The values are those of the pair with the highest work of separation less the cost of its two cuts, which is the potential's less what the bare slabs gain in DFT.", "check_against_measurements": {"summary": "The works were compared with published values for 30 pairs. The 6 pairs of solid elements, whose values rest on estimated surface energies, were 0.27 J/m² off (root mean square), but the 24 of a metal on a carbide, nitride or boride, mostly measured as liquid drops and then raised by 28% (the median by which the solid metals' calculated surface energies exceed their liquids' measured surface tensions), were 1.3 J/m² too high on average, and their differences hardly beat predicting none (1.15 against 1.26 J/m²). The work functions of 41 faces, nearly all of elements, were 0.31 eV off, and 0.11 eV too low on average. Works between other compounds, and the distance, are unchecked. About a fifth of the library was added after this comparison: most of its magnets, ordered alloys and semimetals, every crystal of over 24 atoms, and those with Pr, Nd or a noble gas.", "properties": {"work of separation": {"bar": "missed, with an error in a change of 1.18 J/m², against a bar of 0.45 and 1.44 for predicting no change", "least_change_taken_as_resolved": "1.45 J/m²"}, "contact potential": {"bar": "missed, with an error in a change of 0.41 eV, against a bar of 0.30 and 0.82 for predicting no change", "least_change_taken_as_resolved": "0.45 eV"}}}, "warnings": ["Nothing tests how far the two crystals would react in time, or whether this interface could be grown. Other faces, endings or oxygen contents can give very different values."], "substrate": {"formula": "NbP", "space_group": "I4_1md", "lattice_lengths_A": [3.334, 3.334, 11.399], "face": "(103)", "cells_in_the_ending": 1, "outer_planes_before_relaxing": "P, NbP at 0.6 Å, Nb at 1.3 Å, P at 2.5 Å", "on_the_relaxed_bare_face": "each element's outermost atom lies at a depth of 0.0 Å for P and 0.7 Å for Nb", "bare_work_function_eV": 4.99}, "film": {"formula": "CoPt", "space_group": "P4/mmm", "lattice_lengths_A": [2.672, 2.672, 3.711], "face": "(100)", "cells_in_the_ending": 1, "outer_planes_before_relaxing": "Co, Pt at 1.3 Å, Co at 2.7 Å", "on_the_relaxed_bare_face": "each element's outermost atom lies at a depth of 0.0 Å for Co and 1.0 Å for Pt", "note": "The lattice lengths are the unstrained crystal's, and the bare levels the strained film's.", "bare_work_function_eV": 4.45}, "fit": "5 cells of CoPt(100) on 2 of NbP(103), with [02-1] along [010], in 50.6 Å² and 90 atoms; the film is strained by +4.2% and −2.1% in the plane and −1.1% along its normal", "values": {"work_of_separation_J_per_m2": 3.32, "shortest_distance_across_A": 2.18, "contact_potential_eV": -0.54}, "standard_errors": {"work_of_separation_J_per_m2": 0.14, "contact_potential_eV": 0.13, "shortest_distance_across_A": 0.04}, "definitions": {"work_of_separation_J_per_m2": "The energy to part the interface into two relaxed slabs, with the film still strained.", "shortest_distance_across_A": "The shortest distance between an atom of the substrate and one of the film.", "contact_potential_eV": "The film's work function less the substrate's, on the bare faces that join.", "standard_errors": "Rough allowances for tied endings, a field in a slab, charge in r²SCAN's bands or a semimetal's gap on the k-mesh. They aren't statistical, and leave out the method's own error."}, "search": ["the learned potential PET-MAD, with D3's dispersion, relaxed 32 placings of 2 pairs of endings, and has a work of separation of 4.28 J/m² for this one", "NbP ends, before relaxing and in one cell of its face, in P, NbP at 0.6 Å, Nb at 1.3 Å, P at 2.5 Å", "CoPt ends, before relaxing and in one cell of its face, in Co, Pt at 1.3 Å, Co at 2.7 Å", "CoPt's (100) is (110) on the fcc-like axes that are often used for it", "the potential has no spin, and was given Ni in place of Co", "in the search, ferromagnetic CoPt kept its bulk's structure throughout"], "other_endings": ["in the same DFT with CoPt ending in Pt, Co at 1.3 Å, Pt at 2.7 Å, which ranks 0.00 J/m² behind: contact potential −0.29 eV and work of separation 3.60 J/m², with a bare work function of 4.70 eV for CoPt and Pt–P nearest across (its joined cell's furthest atom, of Pt, moved 0.34 Å)", "another pair of endings ties with the first, in this ranking or in the potential's alone, so its values could have come first"], "bonding": "shortest distance across 2.18 Å (Co–P, the film's atom first); contacts within 1.17 times their covalent radii and 0.7 Å of both atoms' shortest: Co–P 15.8 per nm² at 2.18–2.29 Å, Pt–P 4.0 per nm² at 2.45–2.49 Å, Co–Nb 11.9 per nm² at 2.54–2.88 Å, Pt–Nb 2.0 per nm² at 3.07 Å", "structure": {"cell_A": [[-6.669, 0.0, 0.0], [-1.667, -7.583, 0.0], [0.0, 0.0, 38.4]], "symbols": "Nb Nb P P Nb Nb P P Nb Nb P P Nb Nb P P Nb Nb P P Nb Nb P P Nb Nb P P Nb Nb P P Nb Nb P P Nb Nb P P Pt Co Pt Co Pt Co Pt Co Pt Co Pt Co Pt Co Pt Co Pt Co Pt Co Pt Co Pt Co Pt Co Pt Co Pt Co Pt Co Pt Co Pt Co Pt Co Pt Co Pt Co Pt Co Pt Co Pt Co Pt Co", "substrate_atoms": 40, "positions_from_the_learned_potential_A": [[-3.33, -5.37, 7.25], [-3.33, -2.04, 7.66], [-5.0, -7.25, 7.17], [-5.0, -3.77, 8.03], [-3.33, -7.45, 9.26], [-3.33, -4.24, 9.96], [-3.34, -1.67, 10.03], [-5.0, -6.06, 10.6], [-5.0, -2.09, 11.86], [-3.33, -6.43, 12.49], [-3.33, -3.89, 12.49], [-3.32, -0.65, 13.13], [-5.0, -4.31, 14.35], [-5.01, -1.05, 14.97], [-3.31, -6.1, 15.0], [-3.38, -2.85, 15.55], [-4.94, -6.5, 16.85], [-4.99, -3.25, 17.51], [-4.87, -0.73, 17.39], [-3.25, -4.98, 18.22], [-6.67, -5.37, 7.25], [-6.67, -2.04, 7.66], [-1.67, -7.25, 7.17], [-1.67, -3.77, 8.03], [-6.67, -7.45, 9.26], [-6.67, -4.24, 9.96], [-6.67, -1.67, 10.03], [-1.67, -6.06, 10.6], [-1.67, -2.09, 11.86], [-6.67, -6.43, 12.49], [-6.67, -3.89, 12.49], [-6.69, -0.65, 13.12], [-1.67, -4.3, 14.35], [-1.66, -1.04, 15.05], [-6.66, -6.1, 14.99], [-6.64, -2.85, 15.59], [-1.67, -6.57, 16.86], [-1.73, -3.25, 17.29], [-1.75, -0.77, 17.74], [-6.69, -5.11, 17.93], [-5.25, -3.01, 31.23], [-5.42, -0.73, 29.91], [-5.25, -3.01, 28.59], [-5.42, -0.73, 27.27], [-5.25, -3.01, 25.95], [-5.42, -0.73, 24.63], [-5.25, -3.01, 23.31], [-5.42, -0.73, 21.99], [-5.25, -3.01, 20.67], [-5.42, -0.73, 19.35], [-7.25, -6.04, 31.23], [-7.42, -3.76, 29.91], [-7.25, -6.04, 28.59], [-7.42, -3.76, 27.27], [-7.25, -6.04, 25.95], [-7.42, -3.76, 24.63], [-7.25, -6.04, 23.31], [-7.42, -3.76, 21.99], [-7.25, -6.04, 20.67], [-7.42, -3.76, 19.35], [-0.92, -1.49, 31.23], [-2.75, -6.8, 29.91], [-0.92, -1.49, 28.59], [-2.75, -6.8, 27.27], [-0.92, -1.49, 25.95], [-2.75, -6.8, 24.63], [-0.92, -1.49, 23.31], [-2.75, -6.8, 21.99], [-0.92, -1.49, 20.67], [-2.75, -6.8, 19.35], [-2.92, -4.52, 31.23], [-3.09, -2.25, 29.91], [-2.92, -4.52, 28.59], [-3.09, -2.25, 27.27], [-2.92, -4.52, 25.95], [-3.09, -2.25, 24.63], [-2.92, -4.52, 23.31], [-3.09, -2.25, 21.99], [-2.92, -4.52, 20.67], [-3.09, -2.25, 19.35], [-4.92, -7.56, 31.23], [-5.09, -5.28, 29.91], [-4.92, -7.56, 28.59], [-5.09, -5.28, 27.27], [-4.92, -7.56, 25.95], [-5.09, -5.28, 24.63], [-4.92, -7.56, 23.31], [-5.09, -5.28, 21.99], [-4.92, -7.56, 20.67], [-5.09, -5.28, 19.35]], "relaxed_positions_A": [[-3.33, -5.37, 7.25], [-3.33, -2.04, 7.66], [-5.0, -7.25, 7.17], [-5.0, -3.77, 8.03], [-3.33, -7.45, 9.26], [-3.33, -4.24, 9.96], [-3.34, -1.67, 10.03], [-5.0, -6.06, 10.6], [-5.0, -2.09, 11.86], [-3.33, -6.43, 12.49], [-3.33, -3.89, 12.49], [-3.32, -0.65, 13.12], [-4.99, -4.32, 14.38], [-4.99, -1.08, 14.97], [-3.31, -6.13, 15.02], [-3.33, -2.89, 15.6], [-4.93, -6.51, 16.9], [-5.0, -3.3, 17.54], [-4.85, -0.78, 17.41], [-3.27, -4.99, 18.13], [-6.67, -5.37, 7.25], [-6.67, -2.04, 7.66], [-1.67, -7.25, 7.17], [-1.67, -3.77, 8.03], [-6.67, -7.45, 9.26], [-6.67, -4.24, 9.96], [-6.67, -1.67, 10.03], [-1.67, -6.06, 10.6], [-1.67, -2.09, 11.86], [-6.67, -6.43, 12.49], [-6.67, -3.89, 12.49], [-6.67, -0.65, 13.12], [-1.65, -4.32, 14.38], [-1.64, -1.08, 15.03], [-6.64, -6.13, 15.01], [-6.64, -2.9, 15.63], [-1.62, -6.58, 16.9], [-1.66, -3.28, 17.46], [-1.63, -0.79, 17.62], [-6.71, -5.18, 18.16], [-5.32, -2.93, 31.22], [-5.49, -0.66, 29.9], [-5.32, -2.93, 28.58], [-5.49, -0.66, 27.26], [-5.32, -2.93, 25.94], [-5.49, -0.66, 24.62], [-5.31, -2.93, 23.28], [-5.66, -0.64, 21.9], [-4.95, -2.74, 20.56], [-6.01, -0.82, 19.26], [-7.32, -5.96, 31.22], [-7.49, -3.69, 29.9], [-7.32, -5.96, 28.58], [-7.49, -3.69, 27.26], [-7.32, -5.96, 25.94], [-7.49, -3.69, 24.62], [-7.34, -5.98, 23.21], [-7.4, -3.71, 22.0], [-7.39, -6.02, 20.4], [-6.99, -3.55, 19.6], [-0.99, -1.41, 31.22], [-2.82, -6.72, 29.9], [-0.99, -1.41, 28.58], [-2.82, -6.72, 27.26], [-0.99, -1.41, 25.94], [-2.82, -6.72, 24.62], [-0.96, -1.41, 23.3], [-2.89, -6.69, 21.8], [-1.3, -1.53, 20.62], [-3.05, -6.88, 19.31], [-2.99, -4.45, 31.22], [-3.15, -2.17, 29.9], [-2.99, -4.45, 28.58], [-3.15, -2.17, 27.26], [-2.99, -4.45, 25.94], [-3.15, -2.17, 24.62], [-3.0, -4.51, 23.21], [-3.13, -2.19, 22.18], [-2.74, -4.22, 20.39], [-3.32, -1.63, 18.89], [-4.99, -7.48, 31.22], [-5.15, -5.21, 29.9], [-4.99, -7.48, 28.58], [-5.15, -5.21, 27.26], [-4.99, -7.48, 25.94], [-5.15, -5.21, 24.62], [-5.0, -7.43, 23.29], [-5.19, -5.16, 21.91], [-5.19, -7.53, 20.66], [-5.01, -5.24, 19.58]], "largest_force_eV_per_A": 0.079}, "run_times": ["structure search with the learned potential PET-MAD and D3 (90 atoms): 144 s on 16 vCPUs (AMD EPYC).", "r²SCAN+rVV10 relaxation of a slab in our DFT code, 6 runs (40 to 90 atoms): 32 to 3,695 s each on 16 vCPUs (AMD EPYC).", "r²SCAN+rVV10 single point of a slab in our DFT code, 5 runs (40 to 90 atoms): 30 to 1,388 s each on 16 vCPUs (AMD EPYC)."]}